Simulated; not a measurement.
{"formula": "NbFeSb", "space_group": "F-43m", "property": "sound speeds, the Debye temperature, and rough estimates of the thermal conductivity", "method": {"name": "Christoffel's equation for sound, starting from the crystal as relaxed in RPBE", "program": "dft", "run_in": "RPBE", "by_quantity": ["Debye temperature, longitudinal speed of sound, transverse speed of sound: RPBE, from the elastic constants"], "in_general": "The elastic constants, from strained cells in the ground state's own method, give the speeds and the Debye temperature. Cahill's model gives the conductivity of a glass, and Slack's formula a rough one for the crystal, with no scattering calculated and the anharmonicity guessed from Poisson's ratio. In our test on 51 measured crystals, with r²SCAN's elastic constants, Slack's was typically off by a factor of 2.6, either way. The ground state's own program gives the stresses. Our own scripts fit the elastic constants to them, and apply the published formulas."}, "structure": {"cell": {"a": 5.994}, "sites": [["Nb", "4a", 0, 0, 0], ["Fe", "4c", 0.25, 0.25, 0.25], ["Sb", "4b", 0.5, 0.5, 0.5]], "relaxed_in": "RPBE", "starting_structure": "a calculated one from the Materials Project"}, "values": {"longitudinal_sound_speed_of_a_polycrystal_in_km/s": 5.59, "shear_sound_speed_of_a_polycrystal_in_km/s": 3.04, "Debye_mean_of_the_sound_speeds_in_km/s": 3.38, "highest_sound_speed_in_any_direction_in_km/s": 5.96, "lowest_sound_speed_in_any_direction_in_km/s": 2.75, "acoustic_impedance_of_a_polycrystal_in_MRayl": 46.6, "Debye_temperature_from_the_elastic_constants_in_K": 384, "least_lattice_thermal_conductivity_at_300_K_by_Cahill's_model_in_W/(m_K)": 0.85, "lattice_thermal_conductivity_at_300_K_by_Slack's_formula_in_W/(m_K)": 23.0}, "notes_on_the_results": {"notes": ["Sound, from the elastic constants by the DFT code's RPBE: in a polycrystal 5.59 km/s lengthwise and 3.04 in shear, from a bulk modulus of 157 GPa, a shear modulus of 77.3 GPa and a density of 8.34 g/cm³. Its acoustic impedance is 46.6 MRayl.", "The three waves' speeds in km/s are 5.96, 2.75 and 2.75 along a. Over all directions they range from 2.75 to 5.96.", "Debye temperature: 384 K, from a mean speed of 3.38 km/s, which is over the single crystal's directions and weights the slowest waves most.", "Cahill's model gives 0.85 W/(m K) at 300 K for the conductivity that its lattice would have as a glass, which is roughly the least that it could have.", "Slack's formula gives 23 W/(m K) at 300 K, for 3 atoms in the primitive cell and a Grüneisen parameter of 1.71, which is only guessed from Poisson's ratio, 0.29. No scattering of phonons was calculated."]}, "run_times": {"this_calculation": ["RPBE relaxation in a fixed cell for the elastic constants, 2 runs (3 atoms, 1,024 k-points, 3 steps): 17 s each on 4 vCPUs (Intel Xeon)."]}}